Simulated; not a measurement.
{"property": "migration barrier of a dopant or an impurity", "host": "LiTaO3", "host_structure": "rhombohedral", "guest": "As", "defect": "interstitial As", "charge": 3, "unpaired_electrons": 0, "choice_of_charge": "A rough first look in r²SCAN tried the charges +5, +3, +1 and −1. This one was taken as the lowest of those over part of the gap. It needn't be the stable one at a given Fermi level.", "definition": "The highest point of the lowest path that was found on which the guest can travel without end in at least one direction, counted from the defect's lowest form (a form is a relaxed local minimum), at a fixed charge and spin. As for diffusion in equilibrium, the path needn't pass through that form, though a guest that starts there has to get out of it first. The guest may take a host atom's site while that atom stays beside it (within 3.3 Å for the lowest form, unless the path has a lower one, and about 4.7 Å on the way, or 0.3 Å more in the larger cell). It leaves out the energy to form the defect, and any trapping at others.", "method": "Plane-wave PAW DFT in our DFT code, on the host's r²SCAN lattice, with the supercell fixed and all atoms free. Forms were relaxed from many starts and joined by climbing-image elastic bands, in r²SCAN at 420 eV, in 80 sites with one mean-value k-point. The search then went on from its low forms and hops in 250 sites with the Γ point. In all it took 232 relaxations and 209 bands in r²SCAN. r²SCAN's barrier is from single points on the deciding structures, at 520 eV with one mean-value k-point. HSE06's adds to each of those the change from r²SCAN to HSE06 in the 80-site cell, where both relaxed the forms and the bands. HSE06 had no search of its own. The barrier has no spin polarisation. Single points at 420 eV, with the searches' k-points, then tested the lowest form and the highest saddle against r²SCAN's triplet and, if that lay under 2.5 eV above, against a start with opposite spins. Warnings about magnetism can come from those. A charged cell has a uniform background, and no correction, which would nearly cancel in a barrier. There is no zero-point, thermal, spin–orbit or added dispersion term.", "known_errors": "Against measured barriers of interstitials, r²SCAN missed 13 in covalent semiconductors, mostly silicon, by 0.11 eV on average (at worst 0.75 too low); 5 of H, Li and He in TiO₂, SnO₂ and In₂O₃ by 0.42 eV on average (at worst 1.15 too low); and 10 loosely measured ones, most in nitrides, by 0.43 eV on average (at worst 1.15 too low). HSE06 did about as well. None was of a halogen or in HfO₂, ZrO₂ or Al₂O₃, and a measured barrier can include trapping or be along a harder direction. The search can miss a lower form or path. A second one, with other random starts and twice the effort, moved 3 of 97 barriers by over 0.1 eV. VASP, on the same structures, came within 0.02 eV of 18 r²SCAN barriers of closed-shell defects in hosts with a gap, on average, and 0.11 at worst.", "migration_barrier_eV": {"r2SCAN": 2.96, "HSE06": 3.02}, "r2SCAN_barrier_is_for_travel": "in all three dimensions", "directions": {"about": "These are r²SCAN's as relaxed, and those by extent count from form A. Directions and planes are in the conventional cell, and stand for their equivalents, which together may span more dimensions than one path does. All but the lowest had a lighter search, and so are upper bounds.", "r2SCAN_barriers_by_extent_of_travel_eV": {"in all three dimensions": 2.97}, "if_it_never_rests_on_a_host_site": {"r2SCAN_barrier_eV": 3.52, "from_a_form_whose_r2SCAN_energy_is_eV": 0.15, "which_is": "As 0.8 Å from a site of Ta, with a displaced Ta atom 2.5 Å from it. Nearest to the guest are 3 O at 1.73 Å."}}, "path": {"about": "Structures and energies here are r²SCAN's as relaxed, before the final single points, and energies count from form A. A letter stands for all of a form's copies by symmetry, and a hop may be taken either way. Up to five of the lowest forms are listed, with those on the path. Other atoms than those named may lie well off their sites.", "forms": {"A": {"r2SCAN_energy_eV": 0.0, "is": "As 0.3 Å from a site of Li, with a displaced Li atom 3.2 Å from it. Nearest to the guest are 3 O at 1.86 to 1.91 Å."}, "B": {"r2SCAN_energy_eV": 0.03, "is": "As on a site of Li, with a displaced Li atom 2.9 Å from it. Nearest to the guest are 3 O at 1.87 to 1.92 Å."}, "C": {"r2SCAN_energy_eV": 0.04, "is": "As on a site of Li, with a displaced Li atom 3.1 Å from it. Nearest to the guest are 3 O at 1.87 to 1.94 Å."}, "D": {"r2SCAN_energy_eV": 0.15, "is": "As 0.8 Å from a site of Ta, with a displaced Ta atom 2.5 Å from it. Nearest to the guest are 3 O at 1.73 Å."}, "E": {"r2SCAN_energy_eV": 0.24, "is": "As 0.5 Å from a site of Ta, with a displaced Ta atom 2.6 Å from it. Nearest to the guest are 3 O at 1.73 Å."}, "F": {"r2SCAN_energy_eV": 0.42, "is": "As between the sites, with a displaced Li atom 3.8 Å from it. Nearest to the guest are 3 O at 1.85 to 1.91 Å."}, "G": {"r2SCAN_energy_eV": 0.51, "is": "As 0.5 Å from a site of Li, with a displaced Li atom 2.2 Å from it. Nearest to the guest are 3 O at 1.84 Å and 1 Li at 2.22 Å."}, "H": {"r2SCAN_energy_eV": 0.51, "is": "As between the sites, with a displaced Li atom 3.7 Å from it. Nearest to the guest are 3 O at 1.88 to 1.89 Å."}, "I": {"r2SCAN_energy_eV": 0.58, "is": "As 0.5 Å from a site of Li, with a displaced Li atom 2.2 Å from it. Nearest to the guest are 3 O at 1.80 to 1.86 Å and 1 Li at 2.23 Å."}, "J": {"r2SCAN_energy_eV": 0.62, "is": "As between the sites. Nearest to the guest are 3 O at 1.85 to 1.86 Å and 1 Li at 2.26 Å."}, "K": {"r2SCAN_energy_eV": 0.67, "is": "As between the sites. Nearest to the guest are 3 O at 1.81 to 1.84 Å."}}, "hops": [{"hop": 1, "between": ["B", "A"], "largest_moves": "As by 0.5 Å", "r2SCAN_energies_along_it_eV": [0.03, 0.08, 0.09, 0.07, 0.0]}, {"hop": 2, "between": ["C", "B"], "largest_moves": "As by 0.5 Å", "r2SCAN_energies_along_it_eV": [0.04, 0.09, 0.09, 0.06, 0.03]}, {"hop": 3, "between": ["C", "H"], "largest_moves": "As by 1.3 Å", "r2SCAN_energies_along_it_eV": [0.04, 0.14, 0.86, 0.62, 0.51]}, {"hop": 4, "between": ["F", "H"], "largest_moves": "Li by 0.7 Å", "r2SCAN_energies_along_it_eV": [0.42, 0.46, 0.52, 0.52, 0.51]}, {"hop": 5, "between": ["K", "F"], "largest_moves": "Li by 2.2 Å", "r2SCAN_energies_along_it_eV": [0.67, 0.7, 0.77, 0.82, 0.68, 0.53, 0.42]}, {"hop": 6, "between": ["J", "K"], "largest_moves": "Li by 0.7 Å and As by 0.4 Å", "r2SCAN_energies_along_it_eV": [0.62, 0.65, 0.7, 0.69, 0.67]}, {"hop": 7, "between": ["K", "I"], "largest_moves": "As by 2.3 Å and Li by 1.7 Å", "r2SCAN_energies_along_it_eV": [0.67, 1.15, 1.36, 1.39, 1.62, 2.48, 2.97, 2.76, 2.33, 0.82, 0.58], "is_the_highest": true}, {"hop": 8, "between": ["I", "G"], "largest_moves": "Li by 0.7 Å and As by 0.5 Å", "r2SCAN_energies_along_it_eV": [0.58, 0.6, 0.55, 0.52, 0.51]}], "a_sequence_of_hops_that_repeats": [1, 2, 3, 4, 5, 6, 6, 7, 8, 8, 7, 5, 4, 3, 2, 1], "at_the_highest_saddle": "Nearest to the guest are 3 O at 1.82 to 1.92 Å and 1 O at 2.16 Å."}, "r2SCAN_as_relaxed_by_sites_in_the_supercell_eV": {"80": 3.04, "250": 2.97, "80, for the larger cell's form and saddle": 3.04}, "structures": {"about": "The cells are the host's r²SCAN ones. The atoms are those within 4.5 Å of the guest, in Å from it, as r²SCAN relaxed them. The saddle needn't lie beside the lowest form.", "space_group": "R3c (161)", "conventional_cell_ang": [[5.137, 0.0, 0.0], [-2.568, 4.449, 0.0], [0.0, 0.0, 13.802]], "supercell_ang": [[0.0, 0.0, -13.802], [0.0, 14.829, 4.601], [12.842, 7.414, -4.601]], "lowest_form": ["As 0.00 0.00 0.00", "O -1.72 -0.03 0.70", "O -0.34 1.31 -1.33", "O -0.61 -1.20 -1.36", "O 1.34 1.84 0.80", "O 1.89 -0.15 -1.53", "O 1.39 -1.87 0.78", "Ta 0.34 -0.03 -2.97", "Ta -2.49 -1.61 -0.54", "O -1.25 2.75 0.78", "Ta 0.35 3.10 -0.50", "O -1.36 -2.77 0.75", "Li 2.83 1.44 -0.58", "Ta 2.89 -1.57 -0.58", "O -0.72 1.26 3.03", "Ta -2.36 1.58 1.82", "O -0.37 -1.57 3.03", "Li -2.31 1.43 -2.18", "O 3.42 -0.02 0.73", "Ta 0.26 -3.06 1.75", "O 1.93 0.13 3.07", "O -3.29 -0.22 -1.56", "Li -2.31 -1.53 2.49", "Li 0.29 -3.04 -2.18", "Ta 2.89 1.44 1.94", "Li 0.30 2.93 2.48", "O 1.95 3.03 -1.56", "O -1.34 0.17 -3.80", "Li 2.82 -1.58 2.41", "Ta 0.24 -0.06 4.03", "O 2.20 -3.04 -1.57", "Li 2.89 1.48 -2.65", "O 0.94 -1.57 -3.82", "O 1.28 1.31 -3.87", "O -3.89 -1.67 0.78", "O -3.94 1.66 0.77", "O -3.21 0.18 3.05"], "highest_saddle": ["As 0.00 0.00 0.00", "O 0.57 -1.20 -1.24", "O -1.62 0.38 -0.75", "O 0.41 1.76 -0.64", "O -0.39 1.10 1.81", "Li 1.67 0.59 -1.85", "Li -1.24 -1.01 2.10", "O 2.01 -0.98 1.44", "Ta -1.31 2.34 0.35", "Ta -1.23 -1.04 -2.41", "O -0.15 -2.60 1.40", "Ta 1.47 0.57 2.53", "Ta 1.52 -2.61 0.15", "O -2.07 -2.26 -1.00", "O -0.22 0.34 -3.28", "O 2.40 1.83 1.46", "O 3.33 0.46 -0.88", "O -3.09 -0.98 1.43", "O -2.87 1.92 1.36", "O 0.39 -0.76 3.67", "Li 1.50 3.50 0.81", "O 3.07 -2.25 -0.86", "O -0.46 3.66 1.35", "O 2.36 -0.71 -3.22", "Li -1.11 1.96 3.45", "O -2.17 3.39 -0.92", "Li 3.95 -0.94 0.77", "Li -3.79 0.56 -1.57", "O 0.75 -3.98 -0.89", "O -0.52 -2.51 -3.30", "Li 1.39 -2.42 3.14", "O 1.99 1.96 -3.17", "O -2.20 0.31 3.70", "Ta -3.67 -2.41 0.03", "O -2.87 -0.77 -3.24", "Li -1.16 -3.96 -1.57", "O 0.83 1.95 3.87", "Ta 3.97 1.98 0.07", "O 2.88 3.27 -0.87", "Li -1.19 2.01 -3.79", "Ta 1.43 3.56 -2.27"]}, "warnings_in_any_run_including_those_set_aside": {"cutoff_below_recommended": "The cutoff of 420 eV is below the recommended 500 eV.", "changed_orbitals": "An atom's p, d or f electrons moved to other orbitals or atoms between two SCF runs.", "neb_end_point": "The first end point has a residual force of 0.844 eV/Å, so the barrier from this end point is underestimated.", "barrier_in_doubt": "The path is highest at an end point, so it has no barrier, to the accuracy of force_tolerance.", "neb_electronic_states": "The barrier may be based on energies from two different electronic states.", "lost_moment": "An atom or the cell lost its initial magnetic moment."}, "run_times": ["a first look at one charge, with several r²SCAN relaxations side by side, in our DFT code (81 atoms): 154 s on 16 vCPUs (AMD EPYC).", "a stretch of the search, which is many r²SCAN relaxations and elastic bands, in our DFT code, 6 runs (81 to 251 atoms): 631 to 7,883 s each on 16 vCPUs (AMD EPYC).", "r²SCAN single point, in our DFT code, 2 runs (81 atoms): 15 to 17 s each on 16 vCPUs (AMD EPYC).", "r²SCAN single point, at the higher cutoff and on the finer mesh, in our DFT code, 5 runs (251 atoms): 52 to 57 s each on 16 vCPUs (AMD EPYC).", "relaxations in r²SCAN and then in HSE06, in our DFT code, 3 runs (81 atoms): 61 to 65 s each on 16 vCPUs (AMD EPYC).", "elastic bands in r²SCAN and then in HSE06, with their ends' relaxations, in our DFT code, 2 runs (81 atoms): 413 to 617 s each on 16 vCPUs (AMD EPYC).", "HSE06 single point, in our DFT code (81 atoms): 34 s on 16 vCPUs (AMD EPYC).", "r²SCAN single points that test a closed shell against spin-polarised states, in our DFT code (251 atoms): 168 s on 16 vCPUs (AMD EPYC).", "r²SCAN and HSE06 single points that test a closed shell against spin-polarised states, in our DFT code, 2 runs (81 atoms): 141 to 143 s each on 16 vCPUs (AMD EPYC)."]}